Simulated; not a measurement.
{"formula": "MgAgGa", "space_group": "P-6m2", "property": "relaxed structure and formation energy", "method": {"name": "r²SCAN", "program": "dft", "known_error": "On alloys and other crystals with few anions or none in our tests, it missed measured formation enthalpies by 0.05 eV per atom and volumes by 1.5% on average. Its competing phases and elements may have used any of our builds. Put on one zero, their energies agreed within 0.13 meV per atom in nine of ten, but about one magnetic run in fifty ended in another state."}, "notes": ["A learned potential took the relaxation's first steps, and DFT finished it. No distortion of lower symmetry was looked for, except any that an order of spins or orbitals brings, so the crystal may be unstable against one.", "The hull is built from a list of measured and predicted phases of these elements, in the same method. Most of those were relaxed by a learned potential and then loosely by DFT, which in a few left the potential's cell as it was.", "In our tests the cohesive energies of 22 transition metals missed by 0.4 eV per atom on average, and a compound carries its elements' errors in proportion.", "The states at the Fermi level are averaged over about 0.1 eV.", "The formation energy is relative to hcp Mg, fcc Ag and α-Ga."], "structure": {"cell": {"a": 4.504, "c": 3.079}, "sites": [["Mg", "1a", 0, 0, 0], ["Ag", "1d", "1/3", "2/3", 0.5], ["Ga", "1f", "2/3", "1/3", 0.5]], "relaxed_in": "r²SCAN", "before_relaxation": {"source": "a calculated one from the Alexandria database", "space_group": "P-6m2", "cell": {"a": 4.537, "c": 3.13}, "sites": [["Mg", "1a", 0, 0, 0], ["Ag", "1d", "1/3", "2/3", 0.5], ["Ga", "1f", "2/3", "1/3", 0.5]]}}, "values": {"formation_energy_eV_per_atom": -0.139, "energy_above_hull_meV_per_atom": 18, "cohesive_energy_eV_per_atom": 2.61, "band_gap_eV": 0.0, "states_at_fermi_level_per_eV_per_atom": 0.28, "unenhanced_sommerfeld_coefficient_mJ_per_K2_per_mol_of_atoms": 0.65, "density_g_per_cm3": 6.2, "volume_Å3_per_atom": 18.04, "magnetic_order": "none", "dimensions_of_bonding": 3, "is_polar": false, "nearest_neighbours_Å": {"Ag–Ga": 2.6, "Mg–Ag": 3.02}, "neighbours": {"Mg": "6 Ag at 3.02 Å, 6 Ga at 3.02 Å and 2 Mg at 3.08 Å", "Ag": "3 Ga at 2.60 Å, 6 Mg at 3.02 Å and 2 Ag at 3.08 Å", "Ga": "3 Ag at 2.60 Å, 6 Mg at 3.02 Å and 2 Ga at 3.08 Å"}, "lowest_mixture_of_other_formulas": [{"formula": "Mg2Ga5", "space_group": "I4/mmm", "share_of_atoms": 0.467, "formation_energy_eV_per_atom": -0.137, "structure_is_from": "the Materials Project"}, {"formula": "MgAg", "space_group": "Pm-3m", "share_of_atoms": 0.267, "formation_energy_eV_per_atom": -0.211, "structure_is_from": "the Materials Project"}, {"formula": "MgAg3", "space_group": "Cmcm", "share_of_atoms": 0.267, "formation_energy_eV_per_atom": -0.13, "structure_is_by_analogy": true}], "energy_above_that_mixture_meV_per_atom": 16}, "notes_on_the_results": {"notes": ["The crystal lies 18 meV per atom above another structure of this formula, one built by analogy with a form of MgAuGa, in space group P-62m. That structure has a formation energy of −0.156 eV per atom and 17.7 Å³ per atom, and is listed with 9 atoms in its primitive cell. On its own mesh of k-points, that structure's gap is zero in r²SCAN.", "No lower state came from starting with parallel spins."]}, "run_times": {"relaxation_and_ground_state": ["The learned potential PET-MAD, first guess at the structure, which DFT may not use (3 atoms): 11 s on 4 vCPUs (AMD EPYC).", "r²SCAN single point, 4 runs (3 atoms): from 8 s (200 k-points, spin-polarised) to 9 s (768 k-points, spin-polarised, light settings) on 4 vCPUs, summing to 34 s.", "r²SCAN relaxation (3 atoms, 768 k-points, 5 steps): 12 s on 4 vCPUs (Intel Xeon).", "r²SCAN relaxation (3 atoms, 4,950 k-points, 5 steps): 12 s on 16 vCPUs (Intel Xeon).", "r²SCAN single point with band energies (3 atoms, 1,053 k-points, bands at 317 k-points): 12 s on 4 vCPUs (Intel Xeon).", "Together these used 7.8 vCPU-minutes."]}}